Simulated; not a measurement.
{"formula": "Hf2CoCu", "space_group": "Fm-3m", "property": "relaxed structure and formation energy", "method": {"name": "r²SCAN", "program": "dft", "known_error": "On magnetic metals in our tests, it missed measured formation enthalpies by 0.08 eV per atom and volumes by 2% on average. Its competing phases and elements may have used any of our builds. Put on one zero, their energies agreed within 0.13 meV per atom in nine of ten, but about one magnetic run in fifty ended in another state."}, "notes": ["A learned potential took the relaxation's first steps, and DFT finished it. No distortion of lower symmetry was looked for, except any that an order of spins or orbitals brings, so the crystal may be unstable against one.", "The values with spin–orbit coupling rest on a further run, with no atom moved and the spins started along c. All the others leave it out.", "The hull is built from a list of measured and predicted phases of these elements, in the same method. Most of those were relaxed by a learned potential and then loosely by DFT, which in a few left the potential's cell as it was.", "In our tests the cohesive energies of 22 transition metals missed by 0.4 eV per atom on average, and a compound carries its elements' errors in proportion.", "The states at the Fermi level are averaged over about 0.1 eV.", "The formation energy is relative to hcp Hf, ferromagnetic fcc Co (lower in r²SCAN than its usual form) and fcc Cu.", "The relaxed crystal is itself among the listed phases, one from the Materials Project.", "r²SCAN puts the magnetic metals Cr, Fe and Co too low in energy beside many of their compounds, so one that has been made can seem unstable, most of all where that element is among its competing phases. In our tests, the formation energies of CoSb, Co₂P, Zr₂Co, HfCo₂, FeGe, FeSi and Cr₃Si lay about 0.1 to 0.2 eV per atom above measured ones, but those of Pt's alloys with Cr or Fe (CrPt₃, FePt, FePt₃ and Fe₃Pt) lay about as far below.", "r²SCAN can give a metal moments that are too large, or that the real one lacks, and can choose the wrong order."], "structure": {"cell": {"a": 6.395}, "sites": [["Hf", "8c", 0.25, 0.25, 0.25], ["Co", "4a", 0, 0, 0], ["Cu", "4b", 0.5, 0.5, 0.5]], "relaxed_in": "r²SCAN", "before_relaxation": {"source": "a calculated one from the Alexandria database", "space_group": "Fm-3m", "cell": {"a": 6.382}, "sites": [["Hf", "8c", 0.25, 0.25, 0.25], ["Co", "4a", 0, 0, 0], ["Cu", "4b", 0.5, 0.5, 0.5]]}}, "values": {"formation_energy_eV_per_atom": -0.239, "energy_above_hull_meV_per_atom": 56, "cohesive_energy_eV_per_atom": 5.58, "band_gap_eV": 0.0, "states_at_fermi_level_per_eV_per_atom": 0.54, "unenhanced_sommerfeld_coefficient_mJ_per_K2_per_mol_of_atoms": 1.28, "density_g_per_cm3": 12.18, "volume_Å3_per_atom": 16.34, "magnetic_order": "ferromagnetic", "kind_of_order_is_decided_in_this_method": true, "net_moment_μB_per_formula_unit": 0.46, "formation_energy_with_spin_orbit_eV_per_atom": -0.245, "band_gap_with_spin_orbit_eV": 0.0, "states_at_fermi_level_with_spin_orbit_per_eV_per_atom": 0.57, "dimensions_of_bonding": 3, "is_polar": false, "nearest_neighbours_Å": {"Hf–Co": 2.77, "Hf–Cu": 2.77}, "neighbours": {"Hf": "4 Cu at 2.77 Å, 4 Co at 2.77 Å and 6 Hf at 3.20 Å", "Co": "8 Hf at 2.77 Å and 6 Cu at 3.20 Å", "Cu": "8 Hf at 2.77 Å and 6 Co at 3.20 Å"}, "lowest_mixture_of_other_formulas": [{"formula": "HfCo", "space_group": "Pm-3m", "share_of_atoms": 0.5, "formation_energy_eV_per_atom": -0.412, "structure_is_from": "the Materials Project"}, {"formula": "Hf7Cu10", "space_group": "Cmce", "share_of_atoms": 0.327, "formation_energy_eV_per_atom": -0.19, "structure_is_from": "the Materials Project"}, {"formula": "Hf2Cu", "space_group": "I4/mmm", "share_of_atoms": 0.173, "formation_energy_eV_per_atom": -0.153, "structure_is_from": "the Materials Project"}], "energy_above_that_mixture_meV_per_atom": 56}, "notes_on_the_results": {"notes": ["Another structure of this formula, one from Alexandria in space group P2_1/m, lies 7 meV per atom above the crystal."]}, "run_times": {"relaxation_and_ground_state": ["The learned potential PET-OMat, first guess at the structure, which DFT may not use (4 atoms): 9 s on 4 vCPUs (AMD EPYC).", "r²SCAN single point, 7 runs: from 5 s (4 atoms, 8×8×8 k-mesh, light settings) to 53 s (16 atoms, 128 k-points, spin-polarised, light settings) on 4 vCPUs (Intel Xeon), summing to 2.7 min.", "r²SCAN single point (8 atoms, 864 k-points, spin-polarised): 26 s on 16 vCPUs (Intel Xeon).", "r²SCAN relaxation (4 atoms, 9×9×9 k-mesh, spin-polarised, 5 steps): 19 s on 4 vCPUs (Intel Xeon).", "r²SCAN relaxation, 2 runs (spin-polarised): 12 s (4 atoms, 15×15×15 k-mesh, 4 steps) and 16 s (8 atoms, 256 k-points, 5 steps) on 16 vCPUs (Intel Xeon).", "r²SCAN single point with band energies (4 atoms, 15×15×15 k-mesh, bands at 132 k-points, spin-polarised): 39 s on 4 vCPUs (Intel Xeon).", "r²SCAN single point with density of states (4 atoms, 13×13×13 k-mesh, spin-polarised): 26 s on 4 vCPUs (Intel Xeon).", "r²SCAN+SOC single point with density of states (4 atoms, 13×13×13 k-mesh): 48 s on 16 vCPUs (Intel Xeon).", "Together these used 44 vCPU-minutes."]}}